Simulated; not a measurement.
{"subject": "GaSb with Si on 6.25% of the Sb sites (1.1×10²¹ cm⁻³)", "series": ["Dopants on 6.25% of the Sb sites of GaSb (1.1×10²¹ cm⁻³)", "Si on Sb in GaSb"], "host": {"name": "GaSb", "space_group": "F-43m", "conventional_vectors_ang": {"a": [0.0, 0.0, -6.105], "b": [0.0, 6.105, 0.0], "c": [6.105, 0.0, 0.0]}, "about": "Its lattice was relaxed beforehand in our DFT code, with r²SCAN+rVV10.", "conduction_edge_at": "Γ", "valence_edge_at": "Γ"}, "cell": {"about": "One neutral dopant in a periodic cell with the undoped lattice, so the dopants form an ordered array, all of them substitutional, with no pairs, clusters or compensating defects. It doesn't show whether so much can be dissolved, or how much of it would be active in a real sample. In particular, one neutral dopant can't form a negative DX centre by taking another's electron.", "formula": "Ga16Sb15Si", "nearest_dopants_apart_ang": 10.6, "vectors_ang": [[-6.105, 6.105, 6.105], [6.105, -6.105, 6.105], [6.105, 6.105, -6.105]]}, "structure": {"method": "r²SCAN in VASP 6.6.1 (our patched build), on a k-mesh of 3×3×3, through Γ, with our own optimiser. PBEsol first relaxed 6 starts with no symmetry in a cell of 64 atoms: the dopant on its site, with its neighbours moved out or in, with a bond broken in either of two ways, and shaken. r²SCAN then relaxed the lowest few there, each with the symmetry that it nearly had, and the best once more with no symmetry and a bond stretched. The lowest, and up to three others that might be lower at this concentration, were then relaxed in this cell. A form with less symmetry is taken only if it's lower by about 0.03 eV. In r²SCAN, a dopant whose valence differs from the replaced atom's began with a moment, and unless one is given lost it, or was lower without it. A hybrid's own relaxation, which wasn't run, might trap a carrier that this leaves free.", "site": "Sb site, beside 4 Ga", "point_group": "-43m", "keeps_the_site's_symmetry": true, "dopant's_move_ang": 0.0, "bonds_ang": ["Ga 2.425", "Ga 2.425", "Ga 2.425", "Ga 2.425"], "the_replaced_atom's_bonds_ang": ["Ga 2.643", "Ga 2.643", "Ga 2.643", "Ga 2.643"], "atoms_near_the_dopant_ang": ["Si 0.000 0.000 0.000", "Ga -1.400 1.400 1.400", "Ga -1.400 -1.400 -1.400", "Ga 1.400 1.400 -1.400", "Ga 1.400 -1.400 1.400"]}, "lattice_strain": {"method": "r²SCAN in VASP 6.6.1 (our patched build): the doped cell's stress, less the undoped cell's and corrected for the plane waves' cutoff and the forces left on its atoms, over the host's stiffness. This is the strain that would free the cell, to first order, averaged over the dopant's orientations. It includes the free carriers' own effect. The bands below are at the undoped lattice, and the gap's further change is the undoped host's under this strain, in r²SCAN.", "known_error": "Against measured lattices, for 17 dopants in Si, Ge, diamond, GaAs, GaSb and two oxides, the median error in the strain over the dopants' density was 0.25 Å³, or 9%, with every sign right, which passed our check. In those oxides, Nb's in SrTiO₃ was 1% too large, and Sn's in In₂O₃ 37% too small. It has no layered host.", "mean_linear_strain_percent": -0.592, "linear_strain_over_the_dopants'_density_ang3": -5.39, "gap's_further_change_eV": 0.135}, "bands": {"method": "Each method is a self-consistent run in VASP 6.6.1 (our patched build) on the structure above, with a Gaussian smearing of 0.08 eV and no spin–orbit coupling. Our own script unfolds its orbitals by projecting them on the host's Bloch states. A doped cell's band edge is where most of the weight of the host's edge state has gone, so the dopant's own states may lie in the gap beyond it. Where the dopant splits degenerate states, an edge or valley is the mean of those that fold onto one k-point of the cell. Changes are from the same cell with no dopant, and an edge's own shift is against the mean potential at the cores of the host's atoms beyond the dopant's neighbours. A share on an atom is that of the weight within all the atoms' spheres. Carriers count as free where over half of their orbital (or 35%, if that gives a whole number of them) lies on the host's few states nearest the edge, or nearly all on its nearest dozen, and the edge itself holds some. Two filled orbitals that share one such state evenly count as one. The plane waves reach 430 eV, with the PAW files Ga_d_GW, Sb_GW and Si_GW. The undoped host's Fermi surface for that many carriers comes from fine k-meshes of its primitive cell, in the same method, at 0 K, and gives the rigid bands' values. The unfolded band's shift and slope at 4 pairs of k-points then give the values with the dopant, and those with the same carriers in a uniform background in its place. Those points lie away from the array's Bragg planes, on HSE06's surface for the nearest of 0.5, 1, 2 or 3 carriers in the cell. An ordered array also slows an orbital just by mixing in the host's states that it folds nearby, as a random alloy wouldn't. So the slope is divided by that which the same mixture of up to 14 of the nearest would have in the rigid bands. The Fermi level and the edges keep the array's repulsion between those states, except among nearly level ones, whose mean is taken. The optical mass is ne²/ε₀ωp², with ωp unscreened, so a measured plasma edge lies lower by about √ε∞. It has no enhancement by phonons. None of these functionals has the carriers' dynamical screening, which narrows a real doped crystal's gap, and only the hybrid has part of their exchange. The absorption edge is the lowest vertical transition that the carriers don't block, whether or not it's allowed, with no excitons or band tails. The band that holds no carriers is taken to shift as its edge does. The array folds host states near the valence edge onto each other, and the dopant's self-consistent potential mixes them. The scattering potential is the root-mean-square matrix element between those that first become nearly level, about 0.32 eV from the edge and 0.73 Å⁻¹ apart, times the cell's volume. Where a second band is nearly level at the same wavevector, the mean includes the element with it too, which may be zero by symmetry. In the Born approximation the rate of scattering between them goes as its square. It isn't a mobility, and says nothing of scattering between other states. It's left out where the dopant mixes them strongly with further levels.", "known_error": "The masses missed our check against measured plasma energies: for 10 pairs of host and dopant, HSE06's median error was 32%, and the meta-GGAs' 19 to 34%. In HSE06, Mo in In₂O₃ got no mass, and counts as a miss. P in Ge was within 1%, Sn in In₂O₃ about 10% too light, C in GaAs 45% too heavy, and Nb in SrTiO₃ 65% too light. Two labs' masses for Al in ZnO themselves differ by a factor of 1.8. The rise of the absorption edge, or of the Fermi level over the valence edge, missed our check: for 10 donors in oxides and GaN, HSE06's was always above the measured one, by a median of 0.24 eV, or 82%, and the meta-GGAs' by 0.23 to 0.29 eV. It had the right order in 39 of the 41 pairs of one lab's samples that differ by over 0.05 eV. The gap's narrowing by carriers missed our check: for Si in β-Ga₂O₃ and Zn in GaAs, HSE06 gave only about 12% of that inferred from measurements, and the meta-GGAs about 5%. In our tests on F in ZnO and Al in Si, a cutoff of 620 eV with finer grids moved the meta-GGAs' change of gap, Fermi level and mass by at most 1%. For Al in 54 atoms of Si, a finer k-mesh moved HSE06's by 3%, 1% and under 1%. The array's shape matters. For 147 dopants in two shapes of cell, scaled to one concentration, r²SCAN's change of gap differed by a median of 0.012 eV (28% of it), and for one in ten by over 0.04 eV, or more than its own size. Between two shapes of cell, for 120 donors and acceptors in r²SCAN, the dopant's effect on the Fermi level differed by a median of 0.006 eV (2% of its depth), and for one in ten by over 0.04 eV (9%). Its effect on the mass differed by under 4% of the mass for nine in ten. ", "HSE06, a screened hybrid": {"k_mesh": "2×2×2, shifted off Γ", "spin": "It was run without spin.", "outcome": "Each dopant gives 1 free hole to the host's valence band, or 1.1×10²¹ cm⁻³.", "undoped_gap_eV": 0.838, "gap_change_eV": -0.031, "conduction_edge": {"shift_eV": 0.074, "weight_kept_percent": 99, "on_the_dopant_percent": 2.5}, "valence_edge": {"shift_eV": 0.105, "weight_kept_percent": 99, "on_the_dopant_percent": 2.6}, "next_valleys": [{"band": "conduction", "at": "L", "from_the_edge_when_undoped_eV": 0.178, "change_eV": -0.017}, {"band": "conduction", "at": "0.81 of the way from Γ to X", "from_the_edge_when_undoped_eV": 0.527, "change_eV": -0.025}], "free_holes": {"with_the_dopant": {"fermi_level_below_the_valence_edge_eV": 0.383, "fermi_level_below_the_conduction_edge_eV": 1.19, "absorption_edge's_rise_eV": 0.646, "optical_mass_in_electron_masses": 0.346, "unscreened_plasma_energy_eV": 2.09}, "undoped_in_a_uniform_background": {"gap_change_eV": -0.028, "fermi_level_below_the_valence_edge_eV": 0.388, "absorption_edge's_rise_eV": 0.653, "optical_mass_in_electron_masses": 0.344, "unscreened_plasma_energy_eV": 2.1}, "undoped_with_rigid_bands": {"fermi_level_below_the_valence_edge_eV": 0.386, "absorption_edge's_rise_eV": 0.679, "optical_mass_in_electron_masses": 0.344, "unscreened_plasma_energy_eV": 2.1, "states_at_the_fermi_level_per_eV_cm3": 4.7e+21}}, "band_at_the_fermi_surface": {"slope_over_the_undoped_band's": 1.0, "at_each_pair_of_k_points": [1.0, 1.0, 0.99, 0.99], "with_only_the_seven_nearest_put_down_to_the_array": 1.0, "with_the_array's_own_slowing": 0.99, "weight_kept_percent": 99, "on_the_dopant_percent": 2.7, "mostly_in_its_shell": "p", "on_the_replaced_atom_when_undoped_percent": 4.8}, "scattering_potential_for_holes_eV_ang3": 15.0}, "r²SCAN, a meta-GGA": {"k_mesh": "6×6×6, shifted off Γ", "spin": "It was run without spin.", "outcome": "Each dopant gives 1 free hole to the host's valence band, or 1.1×10²¹ cm⁻³.", "gap_change_eV": 0.005, "conduction_edge": {"shift_eV": 0.085, "weight_kept_percent": 99, "on_the_dopant_percent": 2.5}, "valence_edge": {"shift_eV": 0.08, "weight_kept_percent": 99, "on_the_dopant_percent": 2.6}, "next_valleys": [{"band": "conduction", "at": "L", "from_the_edge_when_undoped_eV": 0.195, "change_eV": -0.02}, {"band": "conduction", "at": "0.81 of the way from Γ to X", "from_the_edge_when_undoped_eV": 0.559, "change_eV": -0.03}], "free_holes": {"with_the_dopant": {"fermi_level_below_the_valence_edge_eV": 0.38, "fermi_level_below_the_conduction_edge_eV": 0.889, "absorption_edge's_rise_eV": 0.69, "optical_mass_in_electron_masses": 0.347, "unscreened_plasma_energy_eV": 2.09}, "undoped_in_a_uniform_background": {"gap_change_eV": 0.001, "fermi_level_below_the_valence_edge_eV": 0.385, "absorption_edge's_rise_eV": 0.692, "optical_mass_in_electron_masses": 0.345, "unscreened_plasma_energy_eV": 2.1}, "undoped_with_rigid_bands": {"fermi_level_below_the_valence_edge_eV": 0.388, "absorption_edge's_rise_eV": 0.693, "optical_mass_in_electron_masses": 0.343, "unscreened_plasma_energy_eV": 2.1, "states_at_the_fermi_level_per_eV_cm3": 4.8e+21}, "rigid_bands'_change_with_spin_orbit_coupling": {"fermi_level's_depth_eV": 0.197, "optical_mass_percent": 30}}, "band_at_the_fermi_surface": {"slope_over_the_undoped_band's": 0.99, "at_each_pair_of_k_points": [0.99, 0.99, 0.99, 0.99], "with_only_the_seven_nearest_put_down_to_the_array": 0.99, "with_the_array's_own_slowing": 0.99, "weight_kept_percent": 99, "on_the_dopant_percent": 2.8, "mostly_in_its_shell": "p", "on_the_replaced_atom_when_undoped_percent": 4.7}, "scattering_potential_for_holes_eV_ang3": 16.0}, "TASK, a meta-GGA made for band gaps": {"k_mesh": "6×6×6, shifted off Γ", "spin": "It was run without spin.", "outcome": "Each dopant gives 1 free hole to the host's valence band, or 1.1×10²¹ cm⁻³.", "gap_change_eV": 0.021, "conduction_edge": {"shift_eV": 0.113, "weight_kept_percent": 99, "on_the_dopant_percent": 2.3}, "valence_edge": {"shift_eV": 0.093, "weight_kept_percent": 99, "on_the_dopant_percent": 2.7}, "next_valleys": [{"band": "conduction", "at": "L", "from_the_edge_when_undoped_eV": 0.225, "change_eV": -0.04}, {"band": "conduction", "at": "0.81 of the way from Γ to X", "from_the_edge_when_undoped_eV": 0.683, "change_eV": -0.06}], "free_holes": {"with_the_dopant": {"fermi_level_below_the_valence_edge_eV": 0.408, "fermi_level_below_the_conduction_edge_eV": 1.318, "absorption_edge's_rise_eV": 0.725, "optical_mass_in_electron_masses": 0.333, "unscreened_plasma_energy_eV": 2.13}, "undoped_in_a_uniform_background": {"gap_change_eV": 0.002, "fermi_level_below_the_valence_edge_eV": 0.412, "absorption_edge's_rise_eV": 0.711, "optical_mass_in_electron_masses": 0.332, "unscreened_plasma_energy_eV": 2.14}, "undoped_with_rigid_bands": {"fermi_level_below_the_valence_edge_eV": 0.415, "absorption_edge's_rise_eV": 0.712, "optical_mass_in_electron_masses": 0.33, "unscreened_plasma_energy_eV": 2.14, "states_at_the_fermi_level_per_eV_cm3": 4.5e+21}}, "band_at_the_fermi_surface": {"slope_over_the_undoped_band's": 0.99, "at_each_pair_of_k_points": [0.99, 0.99, 0.99, 0.99], "with_only_the_seven_nearest_put_down_to_the_array": 0.99, "with_the_array's_own_slowing": 0.99, "weight_kept_percent": 99, "on_the_dopant_percent": 2.8, "mostly_in_its_shell": "p", "on_the_replaced_atom_when_undoped_percent": 4.8}, "scattering_potential_for_holes_eV_ang3": 19.0}, "LAK, a meta-GGA made for gaps and bonding": {"k_mesh": "6×6×6, shifted off Γ", "spin": "It was run without spin.", "outcome": "Each dopant gives 1 free hole to the host's valence band, or 1.1×10²¹ cm⁻³.", "gap_change_eV": -0.003, "conduction_edge": {"shift_eV": 0.082, "weight_kept_percent": 99, "on_the_dopant_percent": 2.3}, "valence_edge": {"shift_eV": 0.084, "weight_kept_percent": 99, "on_the_dopant_percent": 2.6}, "next_valleys": [{"band": "conduction", "at": "L", "from_the_edge_when_undoped_eV": 0.132, "change_eV": -0.013}, {"band": "conduction", "at": "0.81 of the way from Γ to X", "from_the_edge_when_undoped_eV": 0.467, "change_eV": -0.018}], "free_holes": {"with_the_dopant": {"fermi_level_below_the_valence_edge_eV": 0.381, "fermi_level_below_the_conduction_edge_eV": 1.132, "absorption_edge's_rise_eV": 0.669, "optical_mass_in_electron_masses": 0.354, "unscreened_plasma_energy_eV": 2.07}, "undoped_in_a_uniform_background": {"gap_change_eV": -0.01, "fermi_level_below_the_valence_edge_eV": 0.387, "absorption_edge's_rise_eV": 0.668, "optical_mass_in_electron_masses": 0.351, "unscreened_plasma_energy_eV": 2.08}, "undoped_with_rigid_bands": {"fermi_level_below_the_valence_edge_eV": 0.388, "absorption_edge's_rise_eV": 0.68, "optical_mass_in_electron_masses": 0.349, "unscreened_plasma_energy_eV": 2.08, "states_at_the_fermi_level_per_eV_cm3": 4.7e+21}}, "band_at_the_fermi_surface": {"slope_over_the_undoped_band's": 0.99, "at_each_pair_of_k_points": [0.99, 0.99, 0.99, 0.99], "with_only_the_seven_nearest_put_down_to_the_array": 0.99, "with_the_array's_own_slowing": 0.99, "weight_kept_percent": 99, "on_the_dopant_percent": 2.7, "mostly_in_its_shell": "p", "on_the_replaced_atom_when_undoped_percent": 4.7}, "scattering_potential_for_holes_eV_ang3": 12.0}}, "run_times": ["PBEsol relaxation of a doped cell in VASP, 6 runs (64 atoms): 127 to 321 s each on 16 vCPUs (AMD EPYC).", "r²SCAN relaxation of a doped cell in VASP, 2 runs (64 atoms): 1,486 to 4,419 s each on 32 vCPUs (AMD EPYC).", "r²SCAN relaxation of a doped cell in VASP (32 atoms): 1,060 s on 16 vCPUs (AMD EPYC).", "r²SCAN bands of the doped cell in VASP (32 atoms): 493 s on 32 vCPUs (Intel Xeon).", "r²SCAN stress of the doped cell in VASP (32 atoms): 970 s on 16 vCPUs (Intel Xeon).", "r²SCAN stress of the undoped cell in VASP (32 atoms): 718 s on 16 vCPUs (AMD EPYC).", "r²SCAN bands of the undoped cell in VASP (32 atoms): 715 s on 32 vCPUs (Intel Xeon).", "r²SCAN bands of the undoped cell with carriers in a uniform background in VASP (32 atoms): 478 s on 32 vCPUs (AMD EPYC).", "TASK bands of the doped cell in VASP (32 atoms): 624 s on 32 vCPUs (AMD EPYC).", "TASK bands of the undoped cell in VASP (32 atoms): 531 s on 32 vCPUs (Intel Xeon).", "TASK bands of the undoped cell with carriers in a uniform background in VASP (32 atoms): 555 s on 32 vCPUs (AMD EPYC).", "LAK bands of the doped cell in VASP (32 atoms): 530 s on 32 vCPUs (Intel Xeon).", "LAK bands of the undoped cell in VASP (32 atoms): 472 s on 32 vCPUs (Intel Xeon).", "LAK bands of the undoped cell with carriers in a uniform background in VASP (32 atoms): 356 s on 32 vCPUs (AMD EPYC).", "HSE06 bands of the doped cell in VASP (32 atoms): 1,753 s on 32 vCPUs (AMD EPYC).", "HSE06 bands of the undoped cell in VASP (32 atoms): 2,316 s on 32 vCPUs (Intel Xeon).", "HSE06 bands of the undoped cell with carriers in a uniform background in VASP (32 atoms): 2,280 s on 32 vCPUs (Intel Xeon)."]}